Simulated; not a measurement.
{"formula": "Cs8Au5H", "space_group": "I-4", "property": "Bader charges", "method": {"name": "r²SCAN, with Bader's analysis of the density", "program": "our DFT code", "known_error": "In our tests on over 100 crystals, our DFT code's and VASP's mean charges of an element differed by 0.01 e in the median, and by about 0.3 e at most, in perchlorates, where our DFT code's match a calculation with all the electrons."}, "notes": ["A Bader charge is not an oxidation state: in a salt it's usually smaller, and in an alloy it also counts how the atoms share the space.", "Our own script averages the atoms' charges, and gives any maximum of the density on a bond between two like atoms of a non-metal or metalloid to those atoms.", "Electrons between the atoms, as in an electride, count as an atom's unless the density has a maximum there.", "The values leave out spin–orbit coupling."], "values": {"mean_charges_e": {"Cs": 0.71, "Au": -0.97, "H": -0.79}, "mean_basin_volumes_Å3": {"Cs": 41.8, "Au": 50.2, "H": 28.1}}, "structure": {"cell": {"a": 10.643, "c": 10.83}, "sites": [["Cs", "8g", 0.066, 0.1929, 0.2972], ["Cs", "8g", 0.0765, 0.3239, 0.9441], ["Au", "2a", 0, 0, 0], ["Au", "8g", 0.1247, 0.2509, 0.6213], ["H", "2c", 0, 0.5, 0.25]], "relaxed_in": "r²SCAN", "starting_structure": "a calculated one from the Alexandria database"}, "ground_state": {"method": "r²SCAN", "program": "our DFT code", "energy_above_hull_meV_per_atom": 35, "magnetic_order": "none"}, "notes_on_the_results": {"notes": ["The remaining notes are on the crystal's structure and ground state.", "The ground state's Fermi level lies about 0.2 eV above a gap of about 2.5 eV, with 2 electrons between them for every 14 atoms."]}, "run_times": {"this_property": ["Our DFT code, r²SCAN single point with Bader charges (14 atoms, 192 k-points): 17 s on 16 vCPUs (AMD EPYC)."]}}